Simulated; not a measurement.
{"formula": "Sr2Ag5In4", "space_group": "Fmmm", "property": "relaxed structure and formation energy", "method": {"name": "r²SCAN", "program": "dft", "known_error": "On alloys and other crystals with few anions or none in our tests, it missed measured formation enthalpies by 0.05 eV per atom and volumes by 1.5% on average. Its competing phases and elements may have used any of our builds. Put on one zero, their energies agreed within 0.13 meV per atom in nine of ten, but about one magnetic run in fifty ended in another state."}, "notes": ["A learned potential took the relaxation's first steps, and DFT finished it. No distortion of lower symmetry was looked for, except any that an order of spins or orbitals brings, so the crystal may be unstable against one.", "The hull is built from a list of measured and predicted phases of these elements, in the same method. Most of those were relaxed by a learned potential and then loosely by DFT, which in a few left the potential's cell as it was.", "In our tests the cohesive energies of 22 transition metals missed by 0.4 eV per atom on average, and a compound carries its elements' errors in proportion.", "The states at the Fermi level are averaged over about 0.1 eV.", "A label such as Ag1 counts that element's sites, in the structure's order.", "The formation energy is relative to fcc Sr (ferromagnetic in r²SCAN, unlike the real metal; the moments lower that metal by about 8 meV per Sr atom), fcc Ag and tetragonal In.", "Our list of phases has no other structure of this formula, so none was compared."], "values": {"formation_energy_eV_per_atom": -0.268, "energy_above_hull_meV_per_atom": 71, "cohesive_energy_eV_per_atom": 2.77, "band_gap_eV": 0.0, "states_at_fermi_level_per_eV_per_atom": 0.38, "unenhanced_sommerfeld_coefficient_mJ_per_K2_per_mol_of_atoms": 0.89, "density_g_per_cm3": 7.08, "volume_Å3_per_atom": 25.04, "magnetic_order": "none", "dimensions_of_bonding": 3, "is_polar": false, "nearest_neighbours_Å": {"Ag–In": 2.81, "Sr–In": 3.43}, "neighbours": {"Sr": "6 In (4 at 3.43 and 2 at 3.56 Å) and 10 Ag (4 at 3.47, 2 at 4.02 and 4 at 4.03 Å)", "Ag1": "4 In at 2.81 Å, 4 Ag at 2.99 Å and 4 Sr at 4.02 Å", "Ag2": "4 In at 2.87 Å, 4 Ag (2 at 2.97 and 2 at 2.99 Å) and 4 Sr at 4.03 Å", "Ag3": "4 In at 2.81 Å, 2 Ag at 2.97 Å and 4 Sr at 3.47 Å", "In": "5 Ag (3 at 2.81 and 2 at 2.87 Å), 3 In (1 at 3.31 and 2 at 3.52 Å) and 3 Sr (2 at 3.43 and 1 at 3.56 Å)"}, "lowest_mixture_of_other_formulas": [{"formula": "SrIn2", "space_group": "P6_3/mmc", "share_of_atoms": 0.545, "formation_energy_eV_per_atom": -0.621, "structure_is_from": "the Materials Project"}, {"formula": "Ag", "share_of_atoms": 0.455}], "energy_above_that_mixture_meV_per_atom": 71}, "structure": {"cell": {"a": 5.949, "b": 10.386, "c": 17.831}, "sites": [["Sr", "8i", 0, 0, 0.3487], ["Ag", "4a", 0, 0, 0], ["Ag", "8e", 0.25, 0.25, 0], ["Ag", "8f", 0.25, 0.25, 0.25], ["In", "16m", 0, 0.1594, 0.1271]], "relaxed_in": "r²SCAN", "before_relaxation": {"source": "a calculated one from the Alexandria database", "space_group": "Fmmm", "cell": {"a": 6.129, "b": 10.379, "c": 17.821}, "sites": [["Sr", "8i", 0, 0, 0.3526], ["Ag", "4a", 0, 0, 0], ["Ag", "8e", 0.25, 0.25, 0], ["Ag", "8f", 0.25, 0.25, 0.25], ["In", "16m", 0, 0.1566, 0.1286]]}}, "notes_on_the_results": {"notes": ["No lower state came from starting with parallel spins."]}, "run_times": {"relaxation_and_ground_state": ["The learned potential PET-MAD, first guess at the structure, which DFT may not use (11 atoms): 12 s on 4 vCPUs (AMD EPYC).", "r²SCAN single point, 4 runs (11 atoms): from 14 s (135 k-points, light settings) to 25 s (135 k-points, spin-polarised, light settings) on 4 vCPUs (AMD EPYC), summing to 74 s.", "r²SCAN single point (11 atoms, 375 k-points): 13 s on 16 vCPUs (AMD EPYC).", "r²SCAN relaxation, 2 runs (11 atoms, 6 steps): 12 s (135 k-points) and 25 s (375 k-points) on 16 vCPUs (AMD EPYC).", "r²SCAN single point with band energies (11 atoms, 192 k-points, bands at 147 k-points): 21 s on 16 vCPUs (AMD EPYC).", "Together these used 25 vCPU-minutes."]}}